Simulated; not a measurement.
{"formula": "Sc2Ru4Ga3", "space_group": "C2/m", "property": "Mössbauer parameters", "of": {"nucleus": "99Ru"}, "method": {"name": "r²SCAN", "program": "dft", "known_error": "In our tests its isomer shifts missed 11 measured ones by 0.06 mm/s on average, of a range of 1.9."}, "notes": ["The parameters are for atoms at rest. Velocities are for the γ ray of 89.4 keV. The coupling is eQVzz, for the excited level's tabulated quadrupole moment Q of +231 mb (Stone, IAEA, INDC(NDS)-0833, 2021). A site's number counts its element's sites in the structure's order.", "The isomer shift is against Ru metal, from the density at the nucleus by a straight line that is fitted to the measured shifts of 11 sites. Four of those are complex ions, which we calculated in salts of our own choice. We haven't compared this nucleus's calculated couplings with measured ones.", "Where the asymmetry is near 1, the signs and Vzz's axis say little."], "structure": {"cell": {"a": 7.904, "b": 4.331, "c": 8.019, "beta": 97.45}, "sites": [["Sc", "4i", 0.3093, 0, 0.7764], ["Ru", "4i", 0.0405, 0, 0.3571], ["Ru", "4i", 0.3494, 0, 0.1066], ["Ga", "2a", 0, 0, 0], ["Ga", "4i", 0.3584, 0, 0.4163]], "relaxed_in": "r²SCAN", "starting_structure": "a calculated one from the Alexandria database"}, "values": {"sites": {"Ru1": {"isomer_shift_mm_per_s": -0.31, "quadrupole_coupling_mm_per_s": -0.27, "Vzz_1e21_V_per_m2": -3.43, "asymmetry": 0.95, "Vzz_axis": "along b"}, "Ru2": {"isomer_shift_mm_per_s": -0.48, "quadrupole_coupling_mm_per_s": 0.25, "Vzz_1e21_V_per_m2": 3.28, "asymmetry": 0.4, "Vzz_axis": "along c (along its bonds to Ga and Sc)"}}, "mean_isomer_shift_mm_per_s": -0.39}, "ground_state": {"method": "r²SCAN", "program": "dft", "energy_above_hull_meV_per_atom": 43, "magnetic_order": "none"}, "notes_on_the_results": {"notes": ["By Löwdin's projections, Ru1's d orbitals hold 7.46 electrons, and dxy + dx²−y² − (dxz + dyz)/2 − dz² is −0.19, with z along the axis of Vzz; Ru2's d orbitals hold 7.52 electrons, and dxy + dx²−y² − (dxz + dyz)/2 − dz² is +0.07, with z along the axis of Vzz. These counts move charge from anions to cations, so they compare only between sites with like neighbours, and to about 0.03 electron. A positive imbalance makes Vzz more positive, but uneven p orbitals, which aren't counted, often outweigh it."]}, "run_times": {"this_property": ["r²SCAN single point with electric field gradients, 2 runs (9 atoms): 20 s (1,440 k-points) and 38 s (3,072 k-points) on 16 vCPUs (AMD EPYC).", "r²SCAN single point (9 atoms, 675 k-points): 17 s on 16 vCPUs (AMD EPYC).", "Together these used 20 vCPU-minutes."]}}